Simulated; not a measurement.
{"formula": "Ca2Zn4Ga3Ge", "space_group": "P-4m2", "property": "relaxed structure and formation energy", "method": {"name": "r²SCAN", "program": "dft", "known_error": "On alloys and other crystals with few anions or none in our tests, it missed measured formation enthalpies by 0.05 eV per atom and volumes by 1.5% on average. Its competing phases and elements may have used any of our builds. Put on one zero, their energies agreed within 0.13 meV per atom in nine of ten, but about one magnetic run in fifty ended in another state."}, "notes": ["A learned potential took the relaxation's first steps, and DFT finished it. No distortion of lower symmetry was looked for, except any that an order of spins or orbitals brings, so the crystal may be unstable against one.", "The hull is built from a list of measured and predicted phases of these elements, in the same method. Most of those were relaxed by a learned potential and then loosely by DFT, which in a few left the potential's cell as it was.", "The states at the Fermi level are averaged over about 0.1 eV.", "A label such as Zn1 counts that element's sites, in the structure's order.", "Our list of phases has no other structure of this formula, so none was compared."], "structure": {"cell": {"a": 4.166, "c": 10.896}, "sites": [["Ca", "2g", 0, 0.5, 0.2457], ["Zn", "1a", 0, 0, 0], ["Zn", "1b", 0.5, 0.5, 0], ["Zn", "2g", 0, 0.5, 0.6405], ["Ga", "1c", 0.5, 0.5, 0.5], ["Ga", "2g", 0, 0.5, 0.8652], ["Ge", "1d", 0, 0, 0.5]], "relaxed_in": "r²SCAN", "before_relaxation": {"source": "a calculated one from the Alexandria database", "space_group": "P-4m2", "cell": {"a": 4.266, "c": 10.812}, "sites": [["Ca", "2g", 0, 0.5, 0.2489], ["Zn", "1a", 0, 0, 0], ["Zn", "1b", 0.5, 0.5, 0], ["Zn", "2g", 0, 0.5, 0.6379], ["Ga", "1c", 0.5, 0.5, 0.5], ["Ga", "2g", 0, 0.5, 0.8654], ["Ge", "1d", 0, 0, 0.5]]}}, "values": {"formation_energy_eV_per_atom": -0.373, "energy_above_hull_meV_per_atom": 48, "cohesive_energy_eV_per_atom": 2.62, "band_gap_eV": 0.0, "states_at_fermi_level_per_eV_per_atom": 0.32, "unenhanced_sommerfeld_coefficient_mJ_per_K2_per_mol_of_atoms": 0.76, "density_g_per_cm3": 5.47, "volume_Å3_per_atom": 18.91, "magnetic_order": "none", "dimensions_of_bonding": 3, "is_polar": false, "nearest_neighbours_Å": {"Zn–Ga": 2.45, "Zn–Ge": 2.59, "Ca–Ga": 3.18}, "neighbours": {"Ca": "6 Ga (4 at 3.18 and 2 at 3.47 Å), 8 Zn (4 at 3.20 and 4 at 3.39 Å) and 2 Ge at 3.47 Å", "Zn1 and Zn2": "4 Ga at 2.55 Å, 4 Zn at 2.95 Å and 4 Ca at 3.39 Å [distorted cuboctahedron]", "Zn3": "3 Ga (1 at 2.45 and 2 at 2.59 Å), 2 Ge at 2.59 Å and 4 Ca at 3.20 Å", "Ga1": "4 Zn at 2.59 Å, 4 Ge at 2.95 Å and 4 Ca at 3.47 Å [distorted cuboctahedron]", "Ga2": "5 Zn (1 at 2.45 and 4 at 2.55 Å) and 4 Ca at 3.18 Å", "Ge": "4 Zn at 2.59 Å, 4 Ga at 2.95 Å and 4 Ca at 3.47 Å [distorted cuboctahedron]"}, "lowest_mixture_of_other_formulas": [{"formula": "CaZnGa3", "space_group": "I-4m2", "share_of_atoms": 0.5, "formation_energy_eV_per_atom": -0.438, "structure_is_from": "Alexandria"}, {"formula": "CaZnGe", "space_group": "P6_3/mmc", "share_of_atoms": 0.186, "formation_energy_eV_per_atom": -0.624, "structure_is_from": "the Materials Project"}, {"formula": "Ca4Zn51", "space_group": "R-3", "share_of_atoms": 0.175, "formation_energy_eV_per_atom": -0.196, "structure_is_from": "the Materials Project"}, {"formula": "Ca2Zn6Ge3", "space_group": "P-62m", "share_of_atoms": 0.14, "formation_energy_eV_per_atom": -0.373, "structure_is_from": "OQMD"}], "energy_above_that_mixture_meV_per_atom": 48}, "notes_on_the_results": {"notes": ["The formation energy is relative to fcc Ca, hcp Zn, α-Ga and diamond Ge.", "No lower state came from starting with parallel spins."]}, "run_times": {"relaxation_and_ground_state": ["The learned potential PET-MAD, first guess at the structure, which DFT may not use (10 atoms): 13 s on 4 vCPUs (AMD EPYC).", "r²SCAN single point, 5 runs (10 atoms): from 12 s (196 k-points, light settings) to 20 s (432 k-points) on 4 vCPUs (AMD EPYC), summing to 82 s.", "r²SCAN relaxation (10 atoms, 196 k-points, 5 steps): 25 s on 4 vCPUs (AMD EPYC).", "r²SCAN single point with band energies (10 atoms, 256 k-points, bands at 115 k-points): 15 s on 16 vCPUs (AMD EPYC).", "Together these used 12 vCPU-minutes."]}}